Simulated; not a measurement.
{"formula": "RbYZnBr6", "space_group": "P312", "property": "effective masses", "method": {"name": "r²SCAN+rVV10 without spin–orbit coupling or phonons, as the bare bands' conductivity masses, averaged over each edge's carriers at 300 K", "program": "The DFT code and BoltzTraP2 26.3.1", "known_error": "We have no test on bands as narrow as its holes', whose masses depend strongly on the functional, and whose real carriers often hop as small polarons, while in our tests the electrons' masses of 12 semiconductors were 8% off HSE06's."}, "notes": ["A carrier's mass is the harmonic mean over directions.", "The distance to the next band is the least at one k-point, among the states within 0.1 eV of the edge.", "Values are capped at 50 mₑ. A heavier mass is only rough, and the interpolation's noise can make it far too light.", "Coordinates of k are in the reciprocal axes of the conventional cell.", "The remaining notes are on the crystal's structure and ground state.", "The gap of a halide in r²SCAN+rVV10 is typically 25 to 35% too narrow, by our tests."], "values": {"electron_mass_mₑ": 0.74, "electron_masses_by_direction_mₑ": {"in the ab plane": 0.63, "along c": 1.2}, "electron_density_of_states_mass_mₑ": 0.71, "effective_density_of_conduction_states_at_300_K_per_cm3": 1.5e+19, "conduction_bottom_at": "Γ", "distance_to_the_next_conduction_band_eV": 1.18, "hole_mass_mₑ": 4.9, "hole_masses_by_direction_mₑ": {"in the ab plane": 3.4, "along c": "over 50"}, "hole_density_of_states_mass_mₑ": 7.9, "effective_density_of_valence_states_at_300_K_per_cm3": 5.6e+20, "valence_top_at": "near k = (0, 0, 0.33)", "distance_to_the_next_valence_band_eV": 0.0}, "structure": {"cell": {"a": 7.001, "c": 7.406}, "sites": [["Rb", "1a", 0, 0, 0], ["Y", "1d", "1/3", "2/3", 0.5], ["Zn", "1f", "2/3", "1/3", 0.5], ["Br", "6l", 0.379, 0.018, 0.7103]], "relaxed_in": "r²SCAN+rVV10", "starting_structure": "a calculated one from the Alexandria database"}, "ground_state": {"method": "r²SCAN+rVV10", "program": "dft", "energy_above_hull_meV_per_atom": 55, "magnetic_order": "none"}, "notes_on_the_results": {"notes": ["Holes, whose edge lies at a point near k = (0, 0, 0.33): 3.38 mₑ in the ab plane and 55 along c, with a harmonic mean of 4.92. Their density-of-states mass, with all bands and valleys, is 7.93 mₑ. At the edge's own wavevector, the next band lies 0.02 eV lower. Among the states within 0.1 eV of the edge, that vertical distance falls to zero."]}, "run_times": {"this_property": ["r²SCAN+rVV10 single point with band energies, 2 runs (9 atoms, 48 k-points): 9 s (bands at 1 k-point) and 22 s (bands at 33 k-points) on 4 vCPUs (Intel Xeon).", "r²SCAN+rVV10 single point with band energies, 4 runs (9 atoms, 48 k-points): from 7 s (bands at 154 k-points) to 41 s (bands at 320 k-points) on 16 vCPUs, summing to 74 s.", "BoltzTraP2, band interpolation and Boltzmann transport (9 atoms, 8 bands, 306 irreducible k-points): 5 s on 4 vCPUs (Intel Xeon).", "Together these used 22 vCPU-minutes."]}}